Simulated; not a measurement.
{"film": "CuAl2", "face": "θ-CuAl₂(101)", "precursor": "Cu(dmap)2", "co_reactants": ["Al(CH3)2Cl", "H2"], "abbreviations": {"Hdmap": "1-dimethylamino-2-propanol, C5H13NO", "dmap": "1-dimethylamino-2-propoxide, C5H12NO"}, "about": "A calculated cycle of thermal atomic layer deposition (ALD), in growth on one face of the film itself, so it says nothing of nucleation on another material. Its values are calculated, and use a measurement only where they say so. The precursor and the process may never have been tried, and volatility wasn't calculated. * marks an adsorbed species, (g) a gas and (s) a solid. Formulas show which atoms are joined, and no multiple bonds.", "caveat": "In rev-vdW-DF2's tests of this slab with Cl, CO and an adatom, a finer k-mesh than the energies' moved an energy of adsorption by up to 0.03 eV (2.5%), a wider cell (where the site was the same) by 0.01 eV (1.1%), and more held layers by 0.11 eV (10.4%), where the percentages are of those energies' mean size. By rev-vdW-DF2's static energies this ending would take up more Al even at the film's Al-poor limit, so a lone fragment here binds to a face that would probably be partly covered. The film is taken to be this form of the crystal, though it may grow in another, or be amorphous.", "series": ["Thermal ALD on θ-CuAl₂(101) with Al(CH3)2Cl and then H2, in which the metal's precursor changes", "Thermal ALD on θ-CuAl₂(101) from Cu(dmap)2, in which the co-reactant changes", "Thermal ALD from Cu(dmap)2 and Al(CH3)2Cl and then H2, in which the film or its face changes"], "conditions": "Cu(dmap)2 at 10 Pa for 2 s, then Al(CH3)2Cl at 100 Pa for 10 s, then H2 at 100 Pa for 10 s, each followed by 5 s in vacuum. Single Al(CH3)2Cl units are in equilibrium with larger molecules, which are taken to land as such units with no barrier.", "method": {"slab": "The slab was cut from the crystal at rev-vdW-DF2's lattice (a = 6.044, c = 4.870 Å), and is 6.3 Å thick, with its lowest 42% of atoms held and Al and Cu outermost. In rev-vdW-DF2 its surface energy is 20% above that of the lowest face that was tried, (001), at chemical potentials midway between those of the film's equilibria with its two neighbouring solids.", "dft": "Plane-wave PAW DFT in our DFT code. Each adsorbed fragment and each step was calculated alone on a slab about 11 to 14 Å wide. Learned potentials proposed poses and paths, and rev-vdW-DF2 gave the structures and the adsorbates' harmonic vibrations. r²SCAN+rVV10, optB88-vdW and RPBE are single points on those. optB88-vdW is close kin to rev-vdW-DF2, so their agreement shows little. RPBE has no dispersion, and can leave a molecule unbound on those structures, which acts as a false barrier to its landing, so its kinetics means little for bulky precursors.", "network": "The steps were listed by rule: the loss of each ligand, the scissions of small fragments, chosen transfers of H and of ligands, and the ways to volatile products. A step outside that list may be faster. A metal complex or silane that any of our cycles doses is taken only in the pose in which it lands, even where a step makes it on the face. Some have a form that is lower by 0.2 to about 2 eV, so such a step can be far too slow. A larger ligand breaks down only by the one or two routes that a rough search with the learned potential PET-MAD found easiest, and takes H in one order. That choice matters: for one Ru precursor, adding other cycles' carbon fragments cut the growth 7 to 600 times, and the precursor's own deposition thousands of times. The co-reactant by itself runs on all this cycle's steps, which depend on the precursor's ligands, so its own deposit, and whether growth counts as self-limited, can differ greatly between cycles on one face.", "rates": "Harmonic transition-state theory, on the adsorbates' own modes less a saddle's lowest, with those under 50 cm⁻¹ raised to that, and ideal gases with their full entropy. There's no tunnelling, and equivalent paths count once. Diffusion and a molecule's landing in its adsorbed state are assumed to have no barrier. An atom joins or leaves a solid, with no barrier, as a bare adatom. On a flat face a lone one usually lies well above the solid, so the last ligand may leave more easily at a real step or island. A metal atom can also do so with one of the face's O, as at a kink, and in a further run with one halogen. Either can give etching, which may or may not be real. Where DFT's layers of a compound film's own elements, or of Al or Zn, gather into islands, atoms also pass straight between those and the solids, which can speed etching as well as growth, though a step's values are a lone adatom's. Other atoms first have to leave theirs.", "simulation": "Our own mean-field rate equations, with 15 sites a nm² and nothing fitted to measurements, ran from the clean face for up to 100 cycles. Residues can go on building up for thousands, so even a growth that isn't marked as still changing may later fall, or stop. By-products never return, one with a metal, Si or B but no C or H leaves no faster than its vapour pressure in that functional allows (where it isn't also a reactant, and the calculated solids and 100 Pa of O2 can make it up; RPBE's is often many powers of ten above the others', and can give false etching), and the face keeps its structure. In a cycle, residues stay on top and block the face, and a solid that their chemical potentials favour is only noted. The precursor was also run by itself, on the steps that all its cycles on this face share, and once more with its metal's carbides, nitrides, oxides and phosphides free to grow and one atomic layer of the film within reach. Any carbon of its own can also become graphite, with no barrier, in a third such run, and in no other. In those three its own O, and its N except on a nitride, are crowded as its other fragments are. No other solid has a surface of its own, so the model can miss the growth of an oxide that ends a real window. The cycles ended sooner only where they repeated exactly, or were very slow to integrate. Any others are marked as still changing if their deposit varied by over 5% plus 0.005 atoms a nm² in the last 30, unless they swing. A swing's mean can depend on the time steps. The metal and each calculated compound of the film's two elements can grow, with no barrier to nucleation or to mixing, though a bare metal atom reaches a compound only through its pure solid, and one atomic layer of the earlier film can react in each cycle, or in the whole of a reactant's run by itself. Many windows rest on that depth. Bare foreign adatoms that are under 1e-20 a site name no solid, unless the face also holds islands of them, or bare carbon chains.", "crowding": "A fragment's binding weakens as in DFT's layers of it, or of one with the same two or more atoms other than H, and steeply beyond the densest, which a small cell can make too sharp for a large ligand. Any other, and NH3, is raised by the layer's spreading pressure times its van der Waals footprint, and if it's volatile by at most its binding. Any attraction in DFT's layers is left out, unless single atoms gather into islands. A gas with a calculated vapour pressure counts as volatile above 1e-4 Pa, a sharp switch that can itself start or stop the growth. Only this cycle's own layers lend their curves, so another cycle on this face may crowd the same fragment differently. A molecule that may lie on top of the layer takes almost no room, so one that evaporates slowly can pile up past a layer. A metal complex's saddle is raised as its reactants are, and any other by the mean of its two sides. There are no hydrogen bonds between unlike species, so NH3 and H2O are hindered too much. In 5678 of our rev-vdW-DF2 calculations of a fragment or a saddle in a layer of another, made after this rule was chosen, the mean rise was 0.52 eV, and 0.80 eV by this rule, whose mean error was 0.50 eV (77% of the rises' mean size). 40% of those layers were of O, CO, Cl or F, and 75% on pure metals. A full layer can jam, since a step's products need their whole size in it, which can give a false lack of growth. Growth can be very sensitive to those sizes: making one residue 7% smaller cut one cycle's a hundredfold, and giving fragments that differ only in H their own sizes, in place of one, moved some onsets by over 200 K, in several functionals alike. The model also assumes that H crowds only H, that bare metal atoms crowd only each other, that a co-reactant's own O, N, halogen, Si, B, Al or Zn species crowd only each other (but for O beside a halide or oxide precursor), and that all the rest crowd each other. In DFT's layers those groups do crowd each other. The assumption stands in for a real layer's defects and for reactions on top of it, so the groups' amounts can add up to more than a real face holds. One further run has a single group. Where a layer was calculated in two cells, and its lone fragment binds more strongly in the wider one than in the narrower, that gain is left out, as is any smaller repulsion."}, "checks_against_measurements": ["This model missed our pass mark against published processes (70% of each outcome right, and temperatures within 50 K, better than guessing their median and 75% in order). So did an earlier version, whose cases guided its changes. It ran at its own doses, on flat faces, and is fitted to no case, but wasn't built blind to any. Growth counted, self-limited or not, at any temperature that the paper tried, unless one foreign solid stayed favoured. The figures are rev-vdW-DF2's. Its new cases are too few for a pass. Of 6 processes that grew the metal, it grew it in 3, but all of those are just old cases with one more dose. In 6 that grew an oxide or a nitride, it grew no metal, but nothing else either. For 7 precursors, its temperatures of decomposition were a mean 219 K from the published ones (42% of the absolute temperature; +162 K with its sign), or 120 K (23%; +40 K) if their carbon can become graphite, against 85 K for guessing their median. Many of the published ones are only upper bounds, and one is disputed. On the old cases, which are no test of the changes, it grew the metal in 19 of the 24 that did (RPBE in 4, and rev-vdW-DF2 in 2 if every adsorbate crowds every other), and wrongly in 3 of the 11 that didn't. It was off by 78 K (16%; +58 K) in 18 lowest reported temperatures of growth, against 47 K for guessing, and by 267 K (50%; +255 K) in 8 of decomposition, or 126 K (24%; +37 K) with graphite, against 86 K. Temperatures outside 50 to 650 °C count as those ends, and without graphite 9 of the 15 precursors didn't decompose below 650 °C. Most of the processes that grew the metal burn the ligands of Ru, Rh or Ir, and none confirms the model's growth from a chloride, or of a silicide or an aluminide.", "The model also missed our pass mark on published processes for Co, Cu, Ni, Pt, W and four nitrides, with no silicide or aluminide among them. They were listed beforehand, but the model was then changed after runs on closely related cycles, and a few weren't calculated. In rev-vdW-DF2 it grew the metal in 13 of 15 that did (7 if every adsorbate crowds every other, and 4 in RPBE), though two of those were only a Cu precursor's own decomposition. The count stayed at 13 until more of nitrogen's steps were added, which made it 14, but that came after these results had been seen, so the gain is no test. It grew the metal in just 2 of 12 more that had been set aside as poorer tests. It grew a conducting nitride in 2 of 10 that did, and only from 450 °C. Of 28 that gave an oxide, another nitride or nothing, it wrongly grew the conductor in 11 (4 with that crowding), and nothing in 14. With O₂ or O₃ as the only co-reactant, all 12 processes of Co, Cu, Ni and W really gave oxides, but it gave the metal in 7. It was off by a mean 122 K (23% of the absolute temperature; +89 K with its sign) in 11 lowest reported temperatures of growth, most of all on the nitrides, against 79 K for guessing their median. In 11 temperatures of decomposition, many only bounds and none on Cu or Ni, it was off by 264 K (51%; +264 K), or 135 K (26%; +84 K) with graphite, against 66 K. Those figures count as 650 °C the 2 that didn't grow below that, and the 7 that didn't decompose (1 with graphite).", "Against the tabulated enthalpies of 26 whole reactions of 12 precursors (halides, carbonyls and RuO₄), for each molecule of precursor, the mean absolute error was 1.57 eV (47% of the mean size) in rev-vdW-DF2, 1.59 (47%) in r²SCAN+rVV10, 1.94 (57%) in optB88-vdW and 1.76 (52%) in RPBE. Every one was too far uphill in every method, so the methods' spread doesn't show this error. VASP repeated three of them in all but RPBE, and was a further 0.05 to 0.36 eV uphill (2% to 13% of the error). In rev-vdW-DF2, 93 differences between them of over 0.3 eV (5.1 on average) were 15% off, and 95% had the right sign. So rev-vdW-DF2 missed our pass mark (0.5 eV and 15%). For 3 that burn two precursors' ligands, the mean absolute error was 5.53 eV (8.9% of the mean size) in rev-vdW-DF2, 4.46 (7.1%) in r²SCAN+rVV10, 5.67 (9.1%) in optB88-vdW and 4.88 (7.8%) in RPBE. So rev-vdW-DF2 missed our pass mark (the same).", "Against 15 barriers of small molecules on Ru, Rh, Ir and NiAl, derived from measurements (three are those of functionals that match molecular beams, one of them RPBE), the mean absolute error was 0.41 eV (46% of the mean size) in rev-vdW-DF2, 0.50 (55%) in r²SCAN+rVV10, 0.35 (39%) in optB88-vdW and 0.16 (18%) in RPBE. On average rev-vdW-DF2 put the 7 from the gas 0.56 eV (77%) too low, the 5 splittings on the surface 0.29 eV (31%) too low and the 3 recombinations 0.28 eV (22%) too high. In rev-vdW-DF2, 29 differences between them of over 0.2 eV (0.87 on average) were 58% off, and 86% had the right sign. So rev-vdW-DF2 missed our pass mark (0.2 eV and 25%, with differences under 50% off and 85% right in sign). RPBE met it. Trends between faces are barely tested. No measured case had a halogen, a precursor or a large ligand, or was on Mo or a silicide.", "Against 9 binding energies of H, O and small molecules on Ru, Rh and Ir, derived from measurements, the mean absolute error was 0.33 eV (29% of the mean size) in rev-vdW-DF2, 0.49 (43%) in r²SCAN+rVV10, 0.33 (29%) in optB88-vdW and 0.29 (25%) in RPBE. In rev-vdW-DF2, all of them were too strong. RPBE's error is mostly that of NH₃ and two alkanes, which it binds too weakly or not at all. In rev-vdW-DF2, 7 differences between them of over 0.2 eV (0.61 on average) were 25% off, and 100% had the right sign. So rev-vdW-DF2 missed our pass mark (0.2 eV and 25%, with differences under 50% off and 85% right in sign). Trends between faces are barely tested. No measured case had a halogen, a precursor or a large ligand, or was on Mo or a compound."], "this_network": {"fragments": 123, "steps": {"with a saddle": 184, "with no saddle on their lowest proposed path": 2, "with an estimated top": 2, "dropped, since a fragment of theirs falls apart by itself": 1}, "layers": 22}, "how_steps_are_given": "Each functional's list is the reaction energy and the barrier (electronic, in eV), and log10 of the rate constant per second at 200, 300 and 400 °C. All are for the bare face, and count from reactants that lie apart, so crowding changes them. A rate is the constant times each reactant's coverage, and a landing's is for one site at its dose's pressure. The bonds and the prefactor are rev-vdW-DF2's, and the prefactor goes with the electronic barrier at 300 °C. The lists of fastest steps rank only scissions, chosen transfers and desorption, and not additions or most other reverse steps, which may be faster.", "cycle": {"simulation": "rev-vdW-DF2's at 325 °C", "outcome": "self-limited growth, off the film's composition, with solid Al2O3 favoured; a dose converts or removes nearly all of the main solid within reach, so the amounts may depend on that assumed depth", "its last cycle's balance for each Cu atom, to two figures, without traces but with side reactions, which an endless supply of gas can make huge": "Cu(dmap)2(g) + 280 [Al(CH3)2Cl]2(g) + 77000 Al(CH3)2Cl(g) → 0.11 Cu9Al4(s) + 0.66 Al(dmap)(CH3)2(g) + 1.3 Al(dmap)Cl2(g) + 39000 Al(CH3)3(g) + 39000 Al(CH3)Cl2(g) + 1.8 AlCl3(g) + 0.13 AlCl(g) + 3.6 CH3(g)", "route": "One closed route along that cycle's net flows, for one unit of Cu9Al4. Others run beside it, so its net reaction needn't be the balance. On balance this route takes up no H2.", "net": {"reaction": "9 Cu(dmap)2(g) + 18 [Al(CH3)2Cl]2(g) → Cu9Al4(s) + 18 Al(dmap)Cl2(g) + 14 Al(CH3)3(g) + 30 CH3(g)", "electronic energy, and free energy at 200, 300 and 400 °C with each gas at 1 bar, in eV": {"rev-vdW-DF2": [31.25, 3.13, -2.04, -7.13], "r²SCAN+rVV10": [27.09, -1.02, -6.19, -11.28], "optB88-vdW": [31.43, 3.32, -1.85, -6.94], "RPBE": [25.72, -2.4, -7.56, -12.66]}, "agreement": "The functionals agree on the sign at 300 °C, where they differ by up to 5.71 eV, or 129% of its mean size.", "by_other_methods": {"about": "Enthalpy at 298 K, partly from measurement. The gases and the solid's free atoms are in each method, in Gaussians, with rev-vdW-DF2's vibrations. The atoms condense by their elements' measured enthalpies of sublimation (CRC Handbook, 2000), and a compound forms from its elements in rev-vdW-DF2. It has no spin–orbit coupling, whose lowering of a heavy atom would put deposition further downhill. No rate or simulation uses it. Against the tabulated enthalpies of 12 reductions of gaseous halides and oxides by H₂, the mean absolute error was 0.46 eV (20% of the mean size) in ωB97M-V, 0.55 (23%) in ωB97M(2) and 0.35 (15%) in CCSD(T). So ωB97M-V missed our pass mark (0.5 eV and 15%). On the 26 reactions by which the slabs' methods were checked, the mean absolute error was 0.72 eV (21% of the mean size) in ωB97M-V, 0.85 (25%) in ωB97M(2) and 0.32 (9.4%) in CCSD(T). On the 3 that burn ligands, the mean absolute error was 1.68 eV (2.7% of the mean size) in ωB97M-V, 1.68 (2.7%) in ωB97M(2) and 0.32 (2.1%) in CCSD(T) (on the 1 that gave a value). No scored case had Rh or Ir.", "enthalpy_at_25_°C_eV": {"ωB97M-V": 29.98, "ωB97M(2)": 29.51}}}, "doses": [{"dose": "Cu(dmap)2", "sum": "9/2 Cu9Al4(s) + 9 Cu(dmap)2(g) → 18 Al(dmap)* + 99/2 Cu*", "steps": [{"step": "Cu(dmap)2(g) → Cu(dmap)2*", "times": "9", "rev-vdW-DF2": [-4.11, 0.0, 3.7, 3.7, 3.6], "r²SCAN+rVV10": [-4.27, 0.0, 3.7, 3.7, 3.6], "optB88-vdW": [-4.36, 0.0, 3.7, 3.7, 3.6], "RPBE": [-2.34, 0.0, 3.7, 3.7, 3.6]}, {"step": "Cu(dmap)2* → Cu(dmap)* + dmap*, with no saddle by assumption", "times": "9", "note": "Many starts of Cu(dmap)2* fell apart as they relaxed on the learned potential PET-MAD, so the simulation lets it split and rejoin with no saddle, beside any path that has one. DFT didn't test that.", "reaction_energy_eV": {"rev-vdW-DF2": -1.47, "r²SCAN+rVV10": -1.61, "optB88-vdW": -1.38, "RPBE": -1.08}}, {"step": "Cu(dmap)* → Cu* + dmap*", "times": "9", "rev-vdW-DF2": [-0.17, 0.39, 8.9, 9.5, 10.0], "r²SCAN+rVV10": [-0.01, 0.52, 7.4, 8.3, 9.0], "optB88-vdW": [-0.21, 0.35, 9.3, 9.9, 10.3], "RPBE": [-0.08, 0.31, 9.7, 10.2, 10.6], "bonds_at_the_saddle": "Cu–N 2.96 Å", "log10_prefactor": 12.9}, {"step": "1/4 Cu9Al4(s) → 9/4 Cu(s) + Al*", "times": "18", "reaction_energy_eV": {"rev-vdW-DF2": 0.71, "r²SCAN+rVV10": 0.7, "optB88-vdW": 0.69, "RPBE": 0.72}}, {"step": "Al* + dmap* → Al(dmap)*", "times": "18", "rev-vdW-DF2": [-0.37, 0.69, 6.0, 7.3, 8.2], "r²SCAN+rVV10": [-0.49, 0.72, 5.7, 7.0, 8.0], "optB88-vdW": [-0.34, 0.71, 5.9, 7.2, 8.1], "RPBE": [-0.58, 0.37, 9.5, 10.1, 10.6], "bonds_at_the_saddle": "Al–N 3.16 Å", "log10_prefactor": 13.4}, {"step": "Cu(s) → Cu*", "times": "81/2", "reaction_energy_eV": {"rev-vdW-DF2": 0.0, "r²SCAN+rVV10": -0.02, "optB88-vdW": 0.02, "RPBE": -0.13}}]}, {"dose": "Al(CH3)2Cl", "sum": "18 Al(dmap)* + 18 [Al(CH3)2Cl]2(g) + 99/2 Cu* → 11/2 Cu9Al4(s) + 18 Al(dmap)Cl2(g) + 14 Al(CH3)3(g) + 30 CH3(g)", "steps": [{"step": "[Al(CH3)2Cl]2(g) → 2 Al(CH3)2Cl*", "times": "18", "rev-vdW-DF2": [-1.21, 0.0, 4.4, 2.6, 1.0], "r²SCAN+rVV10": [-1.53, 0.0, 4.7, 3.8, 2.2], "optB88-vdW": [-1.27, 0.0, 4.5, 3.0, 1.4], "RPBE": [-0.01, 0.0, -2.3, -3.7, -4.7]}, {"step": "Al(CH3)2Cl* → Al(CH3)2* + Cl*", "times": "36", "rev-vdW-DF2": [0.12, 0.12, 12.7, 12.8, 12.9], "r²SCAN+rVV10": [0.08, 0.08, 13.0, 13.1, 13.1], "optB88-vdW": [0.13, 0.13, 12.6, 12.8, 12.9], "RPBE": [0.06, 0.06, 12.7, 12.8, 12.9], "bonds_at_the_saddle": "Al–Cl 3.29 Å", "log10_prefactor": 13.8}, {"step": "Al(dmap)* + Cl* → Al(dmap)Cl*", "times": "18", "rev-vdW-DF2": [-0.23, 0.31, 9.3, 9.9, 10.3], "r²SCAN+rVV10": [-0.19, 0.5, 7.3, 8.2, 8.9], "optB88-vdW": [-0.34, 0.23, 10.1, 10.6, 10.9], "RPBE": [-0.24, 0.37, 8.7, 9.3, 9.8], "bonds_at_the_saddle": "Al–Cl 3.06 Å", "log10_prefactor": 12.6}, {"step": "Al(dmap)Cl* + Cl* → Al(dmap)Cl2*", "times": "18", "rev-vdW-DF2": [0.1, 0.46, 7.6, 8.5, 9.1], "r²SCAN+rVV10": [0.23, 0.63, 5.8, 7.0, 7.8], "optB88-vdW": [0.07, 0.44, 7.8, 8.6, 9.2], "RPBE": [0.17, 0.5, 7.2, 8.2, 8.8], "bonds_at_the_saddle": "Al–Cl 4.69 Å", "log10_prefactor": 12.5}, {"step": "Al(dmap)Cl2* → Al(dmap)Cl2(g)", "times": "18", "rev-vdW-DF2": [1.68, 1.68, 0.8, 3.7, 5.7], "r²SCAN+rVV10": [1.95, 1.95, -2.0, 1.4, 3.8], "optB88-vdW": [1.77, 1.77, -0.2, 2.9, 5.1], "RPBE": [0.29, 0.29, 13.0, 13.1, 13.1], "log10_prefactor": 18.5}, {"step": "Al(CH3)2* → Al(CH3)* + CH3*", "times": "22", "rev-vdW-DF2": [-0.08, 0.5, 6.3, 7.2, 7.9], "r²SCAN+rVV10": [-0.24, 0.32, 8.2, 8.8, 9.2], "optB88-vdW": [0.03, 0.57, 5.5, 6.6, 7.3], "RPBE": [-0.09, 0.63, 5.0, 6.1, 6.9], "bonds_at_the_saddle": "Al–C 2.56 Å", "log10_prefactor": 11.6}, {"step": "Al(CH3)* → Al* + CH3*", "times": "22", "rev-vdW-DF2": [0.08, 0.76, 3.6, 5.0, 6.0], "r²SCAN+rVV10": [-0.01, 0.9, 2.2, 3.8, 5.0], "optB88-vdW": [0.08, 0.76, 3.7, 5.0, 6.0], "RPBE": [0.22, 0.94, 1.7, 3.4, 4.6], "bonds_at_the_saddle": "Al–C 2.40 Å", "log10_prefactor": 11.7}, {"step": "Al(CH3)2* + CH3* → Al(CH3)3*, with no saddle by assumption", "times": "14", "note": "Many starts of Al(CH3)3* fell apart as they relaxed on the learned potential PET-MAD, so the simulation lets it split and rejoin with no saddle, beside any path that has one. DFT didn't test that.", "reaction_energy_eV": {"rev-vdW-DF2": 0.31, "r²SCAN+rVV10": 0.38, "optB88-vdW": 0.32, "RPBE": 0.43}}, {"step": "Al(CH3)3* → Al(CH3)3(g)", "times": "14", "rev-vdW-DF2": [0.87, 0.87, 8.7, 10.1, 11.1], "r²SCAN+rVV10": [1.08, 1.08, 6.4, 8.3, 9.5], "optB88-vdW": [0.9, 0.9, 8.4, 9.9, 10.9], "RPBE": [0.03, 0.03, 13.0, 13.1, 13.1], "log10_prefactor": 17.8}, {"step": "CH3* → CH3(g)", "times": "30", "rev-vdW-DF2": [2.19, 2.19, -6.5, -2.7, 0.0], "r²SCAN+rVV10": [2.18, 2.18, -6.4, -2.6, 0.1], "optB88-vdW": [2.18, 2.18, -6.4, -2.6, 0.0], "RPBE": [1.79, 1.79, -2.3, 0.8, 2.9], "log10_prefactor": 16.6}, {"step": "Cu* → Cu(s)", "times": "99/2", "reaction_energy_eV": {"rev-vdW-DF2": 0.0, "r²SCAN+rVV10": 0.02, "optB88-vdW": -0.02, "RPBE": 0.13}}, {"step": "9/4 Cu(s) + Al* → 1/4 Cu9Al4(s)", "times": "22", "reaction_energy_eV": {"rev-vdW-DF2": -0.71, "r²SCAN+rVV10": -0.7, "optB88-vdW": -0.69, "RPBE": -0.72}}]}]}, "competing_reactions": {"fastest_steps_of_each_reactant_and_ligand": {"Cu(dmap)2*": [{"step": "Cu(dmap)2* → Cu(dmap)* + dmap*, with no saddle by assumption", "values": "as above"}, {"step": "Cu(dmap)2* → Cu(dmap)* + dmap*", "rev-vdW-DF2": [-1.47, 0.22, 9.9, 10.3, 10.6], "r²SCAN+rVV10": [-1.61, 0.17, 10.4, 10.7, 10.9], "optB88-vdW": [-1.38, 0.21, 9.9, 10.3, 10.6], "RPBE": [-1.08, 0.31, 8.9, 9.5, 9.9], "bonds_at_the_saddle": "Cu–N 2.89 Å", "log10_prefactor": 12.2}, {"step": "Cu(dmap)2* + H* → Cu(dmap)* + Hdmap*", "note": "Its top isn't a converged saddle, but is held where a learned potential's was.", "rev-vdW-DF2": [-0.53, 5.1, 6.5, 7.5], "r²SCAN+rVV10": [-0.58, 0.79, 4.7, 6.1, 7.1], "optB88-vdW": [-0.35, 0.79, 4.7, 6.2, 7.2], "RPBE": [-0.3, 0.79, 4.7, 6.1, 7.1], "log10_prefactor": 13.1}, {"step": "Cu(dmap)2* → Cu(dmap)2(g)", "rev-vdW-DF2": [4.11, 4.11, -24.9, -17.5, -12.3], "r²SCAN+rVV10": [4.27, 4.27, -26.6, -18.9, -13.5], "optB88-vdW": [4.36, 4.36, -27.5, -19.6, -14.1], "RPBE": [2.34, 2.34, -6.1, -1.9, 1.0], "log10_prefactor": 18.7}], "Al(CH3)2Cl*": [{"step": "Al(CH3)2Cl* → Al(CH3)2* + Cl*", "values": "as above"}, {"step": "Al(CH3)2Cl* → Al(CH3)Cl* + CH3*", "rev-vdW-DF2": [0.03, 0.44, 7.8, 8.6, 9.2], "r²SCAN+rVV10": [-0.02, 0.47, 7.6, 8.4, 9.0], "optB88-vdW": [0.07, 0.45, 7.7, 8.5, 9.1], "RPBE": [0.03, 0.49, 7.3, 8.2, 8.8], "bonds_at_the_saddle": "Al–C 2.74 Å", "log10_prefactor": 12.5}, {"step": "Al(CH3)2Cl* → Al(CH3)2Cl(g)", "rev-vdW-DF2": [1.25, 1.25, 4.3, 6.5, 7.9], "r²SCAN+rVV10": [1.48, 1.48, 1.8, 4.4, 6.2], "optB88-vdW": [1.3, 1.3, 3.8, 6.0, 7.6], "RPBE": [0.47, 0.47, 12.6, 13.1, 13.1], "log10_prefactor": 17.4}], "H2*": [{"step": "H2* → H2(g)", "rev-vdW-DF2": [0.04, 0.04, 11.5, 11.4, 11.4], "r²SCAN+rVV10": [0.04, 0.04, 11.6, 11.5, 11.4], "optB88-vdW": [0.06, 0.06, 11.4, 11.3, 11.3], "RPBE": [-0.01, 0.0, 12.1, 11.9, 11.7], "log10_prefactor": 11.8}, {"step": "H2* → 2 H*", "rev-vdW-DF2": [-0.45, 0.68, 3.5, 4.6, 5.3], "r²SCAN+rVV10": [-0.78, 0.42, 6.2, 6.8, 7.3], "optB88-vdW": [-0.41, 0.79, 2.3, 3.6, 4.5], "RPBE": [-0.34, 0.83, 2.0, 3.3, 4.3], "bonds_at_the_saddle": "H–H 1.23 Å", "log10_prefactor": 10.6}], "dmap*": [{"step": "dmap* → CH3CHCH2N(CH3)CH3* + O*", "rev-vdW-DF2": [-0.69, 1.14, 2.2, 4.1, 5.5], "r²SCAN+rVV10": [-0.81, 0.94, 4.3, 5.9, 7.0], "optB88-vdW": [-0.81, 1.12, 2.5, 4.3, 5.7], "RPBE": [-0.42, 1.17, 1.9, 3.9, 5.3], "bonds_at_the_saddle": "C–O 2.32 Å", "log10_prefactor": 14.2}, {"step": "dmap* → CH3N(CH3)CH2C(CH3)O* + H*", "rev-vdW-DF2": [0.7, 1.66, -2.6, 0.2, 2.2], "r²SCAN+rVV10": [0.46, 1.66, -2.6, 0.2, 2.2], "optB88-vdW": [0.79, 1.72, -3.2, -0.3, 1.7], "RPBE": [0.86, 1.67, -2.7, 0.1, 2.1], "bonds_at_the_saddle": "C–H 2.13 Å", "log10_prefactor": 14.8}, {"step": "dmap* → CH3N(CH2)CH2CH(CH3)O* + H*", "rev-vdW-DF2": [0.52, 1.68, -3.5, -0.6, 1.4], "r²SCAN+rVV10": [0.41, 1.48, -1.4, 1.1, 2.9], "optB88-vdW": [0.52, 1.79, -4.6, -1.6, 0.6], "RPBE": [0.57, 1.87, -5.5, -2.3, 0.0], "bonds_at_the_saddle": "C–H 1.64 Å", "log10_prefactor": 14.1}], "CH3*": [{"step": "CH3* → CH2* + H*", "rev-vdW-DF2": [0.57, 1.35, -0.9, 1.4, 3.0], "r²SCAN+rVV10": [0.5, 1.33, -0.6, 1.6, 3.2], "optB88-vdW": [0.6, 1.42, -1.6, 0.8, 2.5], "RPBE": [0.72, 1.47, -2.1, 0.4, 2.2], "bonds_at_the_saddle": "C–H 1.92 Å", "log10_prefactor": 13.3}, {"step": "CH3* → CH3(g)", "values": "as above"}]}, "the_precursor_alone": {"about": "One dose and purge of the precursor on the clean face at 400 °C, in rev-vdW-DF2's simulation.", "gases_given_off_less_taken_up_per_nm2": {"Cu(dmap)2(g)": -28, "Hdmap(g)": 24, "CH3N(CH3)CH2C(CH3)O(g)": 14, "CH3CHCHN(CH3)CH3(g)": 13, "CH3CHCH2(g)": 2.2, "H2(g)": 1.9, "CH3NCH2(g)": 1.7}, "left_on_each_nm2": {"O*": 15, "Cu*": 6.5, "Al(dmap)*": 2.5}, "one_of_its_routes": "1/5 CuAl2(s) + Cu(dmap)2(g) → 2/5 Cu3Al(s) + Hdmap(g) + CH3N(CH3)CH2C(CH3)O(g)", "steps": [{"step": "Cu(dmap)2(g) → Cu(dmap)2*", "values": "as above"}, {"step": "Cu(dmap)2* → Cu(dmap)* + dmap*, with no saddle by assumption", "values": "as above"}, {"step": "Cu(dmap)* → Cu* + dmap*", "values": "as above"}, {"step": "dmap* → CH3N(CH3)CH2C(CH3)O* + H*", "values": "as above"}, {"step": "dmap* + H* → Hdmap*", "rev-vdW-DF2": [0.94, 1.28, 0.6, 2.9, 4.5], "r²SCAN+rVV10": [1.03, 1.44, -1.1, 1.5, 3.3], "optB88-vdW": [1.04, 1.37, -0.4, 2.1, 3.8], "RPBE": [0.78, 1.22, 1.3, 3.5, 5.0], "bonds_at_the_saddle": "O–H 1.38 Å", "log10_prefactor": 14.2}, {"step": "Hdmap* → Hdmap(g)", "rev-vdW-DF2": [1.43, 1.43, 3.9, 6.3, 8.0], "r²SCAN+rVV10": [1.63, 1.63, 1.7, 4.6, 6.5], "optB88-vdW": [1.52, 1.52, 2.9, 5.5, 7.4], "RPBE": [0.16, 0.16, 13.0, 13.1, 13.1], "log10_prefactor": 18.9}, {"step": "CH3N(CH3)CH2C(CH3)O* → CH3N(CH3)CH2C(CH3)O(g)", "rev-vdW-DF2": [2.09, 2.09, -1.0, 2.7, 5.2], "r²SCAN+rVV10": [2.41, 2.41, -4.5, -0.2, 2.8], "optB88-vdW": [2.16, 2.16, -1.9, 2.0, 4.7], "RPBE": [0.48, 0.48, 13.0, 13.1, 13.1], "log10_prefactor": 21.0}, {"step": "Cu* → Cu(s)", "values": "as above"}, {"step": "3/5 CuAl2(s) → 1/5 Cu3Al(s) + Al*", "times": "1/3", "reaction_energy_eV": {"rev-vdW-DF2": 0.17, "r²SCAN+rVV10": 0.07, "optB88-vdW": 0.18, "RPBE": 0.17}}, {"step": "3 Cu(s) + Al* → Cu3Al(s)", "times": "1/3", "reaction_energy_eV": {"rev-vdW-DF2": -0.78, "r²SCAN+rVV10": -0.77, "RPBE": -0.78}}]}, "by_thermodynamics": {"about": "Each reactant's most favourable overall reaction by itself or with the film, whatever its rate, among the calculated solids and this network's gases, by rev-vdW-DF2's free energy at 300 °C.", "Cu(dmap)2": {"reaction": "53/3 CuAl2(s) + Cu(dmap)2(g) → 2/3 Al2O3(s) + 10/3 Al4C3(s) + 56/3 CuAl(s) + 2 AlN(s) + 12 H2(g)", "electronic energy, and free energy at 200, 300 and 400 °C with each gas at 1 bar, in eV": {"rev-vdW-DF2": [-14.65, -22.4, -23.42, -24.47], "r²SCAN+rVV10": [-16.7, -24.45, -25.47, -26.52], "optB88-vdW": [-17.44, -25.18, -26.21, -27.25], "RPBE": [-9.52, -17.27, -18.29, -19.34]}, "agreement": "The functionals agree on the sign at 300 °C, where they differ by up to 7.92 eV, or 34% of its mean size."}, "Al(CH3)2Cl": {"reaction": "2 CuAl2(s) + Al(CH3)2Cl(g) → 2/3 Al4C3(s) + 1/3 AlCl3(s) + 2 CuAl(s) + 3 H2(g)", "electronic energy, and free energy at 200, 300 and 400 °C with each gas at 1 bar, in eV": {"rev-vdW-DF2": [-0.31, -1.3, -1.39, -1.5], "r²SCAN+rVV10": [-0.48, -1.47, -1.56, -1.67], "optB88-vdW": [-0.62, -1.61, -1.71, -1.81], "RPBE": [1.03, 0.04, -0.05, -0.16]}, "agreement": "The functionals agree on the sign at 300 °C, where they differ by up to 1.66 eV, or 141% of its mean size."}, "H2": "none"}, "decomposition_in_the_gas": {"method": "Single points in Gaussian bases in our DFT code, on PBE0-D3(BJ) structures, for the single steps that a search with the learned potential OrbMol-v2 found likeliest. Saddles have transition-state theory's rates, and bonds that break without one a ceiling, from rejoining at every collision. The rates are for 10 Pa of the vapour in 100 Pa of N2, and are forward ones alone, so less is lost where the products rejoin. Surfaces, chains and routes of several steps aren't counted, and can be far faster. Against 5 measured rates of silanes' and aluminium alkyls' eliminations at high pressure, the rates were off by a mean factor of 18.1 in ωB97M-V, 19.8 in PBE0-D3(BJ) and 86.0 in r²SCAN-D4. As free-energy barriers, in ωB97M-V, 8 differences between them of over 0.2 eV (0.68 on average) were 29% off, and 100% had the right sign. So ωB97M-V missed our pass mark (tenfold, with differences under 50% off and 85% right in sign). No transition metal's rate was checked, nor the slowing at low pressure. These rates aren't in the simulation.", "Cu(dmap)2": {"fastest_at_400_°C": "Cu(dmap)2 → CuH(dmap) + CH3N(CH3)CH2C(CH3)O", "log10 of the calculated channels' forward rate per second at 200, 300 and 400 °C": {"ωB97M-V": [-3.4, -0.4, 1.7], "PBE0-D3(BJ)": [-2.5, 0.4, 2.4], "r²SCAN-D4": [-1.3, 1.3, 3.2], "ωB97M(2)": [-3.2, -0.2, 1.9]}}, "Al(CH3)2Cl": {"fastest_at_400_°C": "Al(CH3)2Cl → Al(CH3)Cl + CH3", "doubts": ["Some of these results are doubtful; see the notes after them."], "log10 of a ceiling on the calculated channels' forward rate per second at 200, 300 and 400 °C": {"ωB97M-V": [-21.8, -14.8, -9.9], "PBE0-D3(BJ)": [-19.4, -12.7, -8.2], "r²SCAN-D4": [-18.0, -11.5, -7.2], "ωB97M(2)": [-21.3, -14.4, -9.6], "CCSD(T)": [-20.6, -13.8, -9.1]}, "notes_on_the_results": {"doubts": ["The splitting of Al2(CH3)4Cl2 isn't counted as decomposition. In ωB97M-V, 0.942% of the formula units in 10 Pa are single Al(CH3)2Cl at 100 °C, and 100% at 400 °C. The total lacks their reactions with each other, and the oligomers' own channels."]}}, "H2": {"fastest_at_400_°C": "H2 → 2 H", "log10 of a ceiling on the calculated channels' forward rate per second at 200, 300 and 400 °C": {"ωB97M-V": [-39.8, -31.6, -25.8], "PBE0-D3(BJ)": [-38.0, -30.1, -24.5], "r²SCAN-D4": [-39.4, -31.3, -25.6], "ωB97M(2)": [-39.8, -31.6, -25.8], "CCSD(T)": [-40.2, -31.9, -26.1]}}}}, "simulated_growth": {"about": "Simulated every 25 °C. Growth is the metal's atoms a nm² in the last cycle, and counts from 0.15. It's unlimited, as in chemical vapour deposition, if it's over 30 or if a dose of the precursor by itself still deposits over a quarter as much after 200 to 1,900 s of it, on the shared steps, which lack any traps or routes that this cycle's add. That deposit may then still be changing, by tenfold or more. What one reactant deposits otherwise is named at about that share, and etching is a net loss of the metal. Such rates assume an endless supply of gas. Self-limited growth needn't be saturated, since the cycle may clear the residues that stop a reactant by itself. A window is where growth is self-limited, the metal's share of the deposit is within 9 at.% of the film's, the precursor doesn't go on depositing with its residues, and no foreign solid is named. One is named only if it's favoured at the end of every dose (in unlimited growth, of the precursor's), among the elements and the incomplete set of compounds, nearly all binary, that were calculated. The face also has to hold over one atom a nm² of each of its foreign elements, even if only in whole ligands, so a solid may be favoured within a window too. Of several, the one that gains most for each of its atoms is named, though another may be more stable. Where the cycles swing, and no solid passes that test in all of them, one that passes it in over half of them is named. Wherever growth passed those tests as self-limited, up to five cycles were also run with the precursor's dose 100 times as long, and likewise with that of any co-reactant with Al or Zn. The precursor's part of a deposit is its metal, and that co-reactant's is all the rest. Unless that part was then under 4.5 atoms a nm², or under 7.5 times the usual growth, whole runs followed with the dose 10 and 100 times as long, and one that swings gives its mean. A rise from one length to the next is steep if each usual dose's length adds over 0.15 atoms a nm², and over a quarter of the usual growth. Growth doesn't count as self-limited where that part passes 45 atoms a nm² (80 for the precursor on a metal, with a co-reactant of Si or B, or with one of Al or Zn where the precursor alone deposits under 0.15) with or after a steep rise, even if it then levels off. Where the hundredfold dose gave under 45, but over 13.5 and over 22.5 times the usual growth, a dose 1,000 times as long was run too, which counts only if its own rise is steep. All those runs start from the clean face, which a longer dose can poison sooner, so a rise can be missed. The amounts are given up to 400 °C, and not for the further runs. All four functionals put every checked deposition from a halide, a carbonyl or RuO4 too far uphill, by about half of its enthalpy's mean size, so a lack of growth, or etching, may be false even where they agree.", "doubt": "As the precursor lands, a ligand already lets go of much of its hold on the metal, so its binding includes that, and its first barriers aren't those of the whole molecule. Whether a search finds such a form is partly chance, and can make similar precursors' binding differ by over 2 eV. The precursor's carbon has no sink in the model's main runs, so any that stays shuts the face, and limits the growth by assumption. A lack of deposition by the precursor alone, or a window's upper end, is therefore no sign that it's stable. In the other limit, if its carbon can also become graphite with no barrier, which may be too easy, the precursor alone still stops up to 650 °C in rev-vdW-DF2. Other residues, or fragments that don't reach bare C, can still shut the face, so that is no sign of stability either. Growth counts as self-limited at 425 to 500 °C in rev-vdW-DF2, but may not be saturated, since at up to 100 K less the deposit rises steeply with a longer dose. In rev-vdW-DF2 at 325 °C a dose converts or removes nearly all of the main solid in the one layer within reach, so with a deeper reach it might go on. Near or below the simulated amounts of Cu*, dmap*, Cl* and O*, DFT's layers rebuild the face or react, so their saturation is unsure, and a real face may go on reacting.", "rev-vdW-DF2": {"outcomes": {"50 to 100 °C": "no growth of CuAl2, with solid C favoured", "125 °C": "self-limited growth, off the film's composition, with solid C favoured", "150 to 225 °C": "no growth of CuAl2", "250 °C": "self-limited growth, off the film's composition", "275 to 300 °C": "self-limited growth, off the film's composition, with solid Al2O3 favoured", "325 °C": "self-limited growth, off the film's composition, with solid Al2O3 favoured; a dose converts or removes nearly all of the main solid within reach, so the amounts may depend on that assumed depth", "350 to 375 °C": "self-limited growth, off the film's composition, with solid Al2O3 favoured", "400 °C": "growth, off the film's composition, with solid Al2O3 favoured; the deposit rises steeply with a longer dose of Al(CH3)2Cl, to several layers", "425 to 525 °C": "self-limited growth, off the film's composition, with solid Al2O3 favoured", "550 °C": "growth, off the film's composition, with solid Al2O3 favoured; the deposit rises steeply with a longer dose of Al(CH3)2Cl, to several layers", "575 to 625 °C": "growth, off the film's composition, with solid Al2O3 favoured; a dose converts or removes nearly all of the main solid within reach, so the amounts may depend on that assumed depth; the deposit rises steeply with a longer dose of Al(CH3)2Cl, to several layers", "650 °C": "growth, off the film's composition; a dose converts or removes nearly all of the main solid within reach, so the amounts may depend on that assumed depth; the deposit rises steeply with a longer dose of Al(CH3)2Cl, to several layers"}, "°C": [100, 150, 200, 250, 300, 350, 400], "Cu in a cycle": [0.028, 0.12, 0.12, 0.23, 0.88, 1.2, 1.2], "Al in a cycle": [-0.02, 0, 0, 0, 0.31, 0.56, 0.85], "Cu from the precursor alone, with no sink for its carbon": [0, 0.012, 0.027, 0.027, 0.024, 0.013, 0.027], "Cu from the precursor alone, if its residues can form solids, and its carbon graphite, with no barrier": [0, 0.012, 0.027, 0.028, 0.026, 0.014, 0.0084], "atoms a nm² in a cycle with longer doses of Al(CH3)2Cl": {"375 °C": {"times as long": [1, 10, 100], "Cu": [1.0, 1.3, 1.3], "Al": [0.58, 1.2, 19]}, "400 °C, where a longer dose's amounts are still changing": {"times as long": [1, 10, 100], "Cu": [1.2, 1.2, 1.9], "Al": [0.85, 1.3, 290]}}, "still_changing_in_the_last_cycle": "100 to 150 and 200 to 325 °C", "earlier_cycles_that_did_grow_where_the_last_doesn't,_if_ten_or_more": {"150 °C": 71, "175 °C": 17, "200 °C": 66, "225 °C": 62}, "where_the_layer_swings_from_cycle_to_cycle_so_that_the_last_ones'_mean_is_given": "425 to 450 °C", "C left in broken ligands by its first dose": [0.4, 1.0, 1.1, 0.012, 0.0088, 0.02, 0.034], "at_100_°C_where_the_cycles_give_no_growth": {"left_on_each_nm2": {"O*": 6.9, "Cu*": 5.8, "Al(dmap)*": 2.5, "dmap*": 1.9}, "most_limiting_step": "None was confirmed. Making dmap* → CH3N(CH3)CH2C(CH3)O* + H* ten times faster both ways raises the growth a few cycles later from 0.028 to 0.046, the most of 1 tried that pile up no residue, but that gain fades. Over the last 20 of 200 more cycles the mean growth is 0.029 with that haste, and 0.022 without. No other step was followed so long."}}, "r²SCAN+rVV10": {"outcomes": {"50 to 100 °C": "no growth of CuAl2, with solid C favoured", "125 °C": "self-limited growth, off the film's composition, with solid Al2O3 favoured", "150 to 200 °C": "growth, off the film's composition, with solid Al2O3 favoured; the co-reactant by itself, from the clean face, goes on depositing its own metal", "225 °C": "growth, off the film's composition, with solid Al2O3 favoured; a dose converts or removes nearly all of the main solid within reach, so the amounts may depend on that assumed depth; the co-reactant by itself, from the clean face, goes on depositing its own metal", "250 to 300 °C": "growth, off the film's composition, with solid Al2O3 favoured; the co-reactant by itself, from the clean face, goes on depositing its own metal", "325 to 350 °C": "the cycles deposit an excess of the co-reactant's metal, with solid Al2O3 favoured; the co-reactant by itself, from the clean face, goes on depositing its own metal", "375 to 650 °C": "the cycles deposit an excess of the co-reactant's metal, off the film's composition, with solid Al2O3 favoured; the co-reactant by itself, from the clean face, goes on depositing its own metal"}, "°C": [100, 150, 200, 250, 300, 350, 400], "Cu in a cycle": [0.13, 0.42, 0.32, 0.68, 0.26, 0.092, 0.28], "Al in a cycle": [0, 0, 0.018, 0.31, 3.5, 36, 240], "Cu from the precursor alone, with no sink for its carbon": [0, 0.025, 0, 0, 0, 0, 0], "Cu from the precursor alone, if its residues can form solids, and its carbon graphite, with no barrier": [0, 0.025, 0, 0, 0, 0, 0], "atoms from Al(CH3)2Cl alone, in one dose after a long exposure of the clean face": [0, 0.28, 6.5, 83, 600, 3200, 12000], "still_changing_in_the_last_cycle": "50 to 75, 125 to 225 and 450 to 525 °C", "earlier_cycles_that_did_grow_where_the_last_doesn't,_if_ten_or_more": {"50 °C": 34, "75 °C": 40, "100 °C": 43}, "C left in broken ligands by its first dose": [0.65, 1.4, 2.4, 0.33, 0, 0.0056, 0.0093], "at_100_°C_where_the_cycles_give_no_growth": {"left_on_each_nm2": {"O*": 13, "Cu*": 6.5, "Cl*": 6.2, "H*": 4.2}, "most_limiting_step": "dmap* + H* → Hdmap*, in the dose and purge of Cu(dmap)2. Its barrier on the bare face is 1.44 eV. Made ten times faster both ways, it raises the growth a few cycles later from 0.13 to 0.69, the most of 12 tried that pile up no residue. Over the last 20 of 200 more cycles the mean growth is 0.56 with that haste, and 0.13 without."}}, "optB88-vdW": {"outcomes": {"50 °C": "no growth of CuAl2, with solid Al2O3 favoured", "75 to 125 °C": "no growth of CuAl2, with solid C favoured", "150 °C": "self-limited growth, off the film's composition, with solid C favoured", "175 to 200 °C": "no growth of CuAl2", "225 to 275 °C": "self-limited growth, off the film's composition", "300 to 525 °C": "self-limited growth, off the film's composition, with solid Al2O3 favoured", "550 to 575 °C": "self-limited growth, off the film's composition, with solid Al2O3 favoured; a dose converts or removes nearly all of the main solid within reach, so the amounts may depend on that assumed depth", "600 to 650 °C": "growth, off the film's composition, with solid Al2O3 favoured; a dose converts or removes nearly all of the main solid within reach, so the amounts may depend on that assumed depth; the deposit rises steeply with a longer dose of Al(CH3)2Cl, to several layers"}, "°C": [100, 150, 200, 250, 300, 350, 400], "Cu in a cycle": [0, 0.1, 0.39, 0.2, 1.1, 0.66], "Al in a cycle": [0, 0, 0, 0, 0.0052, 0.46, 0.28], "Cu from the precursor alone, with no sink for its carbon": [0, 0.03, 0.063, 0.026, 0.016, 0.028, 0.016], "Cu from the precursor alone, if its residues can form solids, and its carbon graphite, with no barrier": [0, 0.03, 0.063, 0.027, 0.016, 0.015, 0.0085], "atoms a nm² in a cycle with longer doses of Cu(dmap)2": {"225 °C, where a longer dose's amounts are still changing": {"times as long": [1, 10, 100], "Cu": [0.24, 0.53, 0.36]}, "250 °C, where a longer dose's amounts are still changing": {"times as long": [1, 10, 100], "Cu": [0.39, 0.27, 0.089]}}, "still_changing_in_the_last_cycle": "150 to 175, 225 to 300, 350 to 375 and 450 to 475 °C", "earlier_cycles_that_did_grow_where_the_last_doesn't,_if_ten_or_more": {"175 °C": 57, "200 °C": 20}, "C left in broken ligands by its first dose": [0, 4.8, 4.0, 0.026, 0, 0.015, 0.031], "at_125_°C_where_the_cycles_give_no_growth": {"left_on_each_nm2": {"O*": 6.6, "Cu*": 3.9, "Al(dmap)*": 2.5, "dmap*": 1.6}}}, "RPBE": {"outcomes": {"50 to 75 °C": "no growth of CuAl2, with solid Al2O3 favoured", "100 °C": "no growth of CuAl2, with solid C favoured", "125 to 225 °C": "no growth of CuAl2, with solid Al2O3 favoured", "250 °C": "self-limited growth, off the film's composition, with solid Al2O3 favoured", "300 to 325 °C": "growth, with solid Al2O3 favoured; the deposit rises steeply with a longer dose of Al(CH3)2Cl, to several layers", "350 to 375 °C": "no growth of CuAl2, with solid Al2O3 favoured; the co-reactant by itself, from the clean face, goes on depositing its own metal", "400 to 425 °C": "growth, off the film's composition, with solid Al2O3 favoured; the co-reactant by itself, from the clean face, goes on depositing its own metal", "450 to 500 °C": "the cycles deposit an excess of the co-reactant's metal, off the film's composition, with solid Al2O3 favoured; the co-reactant by itself, from the clean face, goes on depositing its own metal", "525 to 550 °C": "growth, with solid Al2O3 favoured; the co-reactant by itself, from the clean face, goes on depositing its own metal", "575 to 600 °C": "growth, off the film's composition, with solid Al2O3 favoured; the co-reactant by itself, from the clean face, goes on depositing its own metal", "625 °C": "growth, off the film's composition; the co-reactant by itself, from the clean face, goes on depositing its own metal", "650 °C": "growth; the deposit rises steeply with a longer dose of Al(CH3)2Cl, to several layers"}, "°C": [100, 150, 200, 250, 300, 350, 400], "Cu in a cycle": [0.11, 0.04, 0.013, 0.29, 0.26, 0.066, 0.26], "Al in a cycle": [0, 0, 0, 0.13, 0.6, 1.1, 0.88], "Cu from the precursor alone, with no sink for its carbon": [0.029, 0, 0, 0, 0, 0, 0], "Cu from the precursor alone, if its residues can form solids, and its carbon graphite, with no barrier": [0.023, 0, 0, 0, 0, 0, 0], "atoms from Al(CH3)2Cl alone, in one dose after a long exposure of the clean face": [0, 0, 0, 0.006, 0.0072, 7.9, 81], "atoms a nm² in a cycle with longer doses of Al(CH3)2Cl": {"275 °C, where a longer dose's amounts are still changing": {"times as long": [1, 10, 100, 1000], "Cu": [1.2, 0, 0], "Al": [0.42, 2.1, 26, 390]}, "300 °C, where a longer dose's amounts are still changing": {"times as long": [1, 10, 100, 1000], "Cu": [0.26, 0.21, 0.44, 1.3], "Al": [0.6, 1.1, 17, 610]}, "325 °C, where a longer dose's amounts are still changing": {"times as long": [1, 10, 100], "Cu": [0.34, 0.29, 0.87], "Al": [0.92, 1.4, 96]}}, "still_changing_in_the_last_cycle": "125 to 175, 225 and 375 to 400 °C", "earlier_cycles_that_did_grow_where_the_last_doesn't,_if_ten_or_more": {"100 °C": 24, "125 °C": 45, "150 °C": 37}, "where_the_layer_swings_from_cycle_to_cycle_so_that_the_last_ones'_mean_is_given": "425 to 450 °C", "C left in broken ligands by its first dose": [0.006, 0.0095, 0.015, 0, 0, 0, 0], "at_225_°C_where_the_cycles_give_no_growth": {"left_on_each_nm2": {"O*": 13, "Cu*": 6.4}, "most_limiting_step": "CH3* → CH3(g), in the dose and purge of Al(CH3)2Cl. Its barrier on the bare face is 1.79 eV. Made ten times faster both ways, it raises the growth a few cycles later from 0.14 to 0.48, the most of 13 tried that pile up no residue. Over the last 20 of 200 more cycles the mean growth is 0.48 with that haste, and 0.11 without."}}, "rev-vdW-DF2, if every adsorbate crowds every other": {"50 to 150 °C": "no growth of CuAl2, with solid Al2O3 favoured", "175 °C": "no growth of CuAl2, with solid C favoured", "200 to 650 °C": "no growth of CuAl2, with solid Al2O3 favoured"}, "rev-vdW-DF2, if a metal atom can join or leave the film with one halogen, as at a kink": {"50 to 100 °C": "no growth of CuAl2, with solid C favoured", "125 °C": "self-limited growth, off the film's composition, with solid C favoured", "150 to 225 °C": "no growth of CuAl2", "250 °C": "self-limited growth, off the film's composition", "275 to 300 °C": "self-limited growth, off the film's composition, with solid Al2O3 favoured", "325 °C": "self-limited growth, off the film's composition, with solid Al2O3 favoured; a dose converts or removes nearly all of the main solid within reach, so the amounts may depend on that assumed depth", "350 to 375 °C": "self-limited growth, off the film's composition, with solid Al2O3 favoured", "400 °C": "growth, off the film's composition, with solid Al2O3 favoured; the deposit rises steeply with a longer dose of Al(CH3)2Cl, to several layers", "425 to 525 °C": "self-limited growth, off the film's composition, with solid Al2O3 favoured", "550 °C": "growth, off the film's composition, with solid Al2O3 favoured; the deposit rises steeply with a longer dose of Al(CH3)2Cl, to several layers", "575 to 625 °C": "growth, off the film's composition, with solid Al2O3 favoured; a dose converts or removes nearly all of the main solid within reach, so the amounts may depend on that assumed depth; the deposit rises steeply with a longer dose of Al(CH3)2Cl, to several layers", "650 °C": "growth, off the film's composition; a dose converts or removes nearly all of the main solid within reach, so the amounts may depend on that assumed depth; the deposit rises steeply with a longer dose of Al(CH3)2Cl, to several layers"}}, "one_simulated_cycle": {"about": "Cycle 100 of rev-vdW-DF2's simulation at 325 °C, on each nm². Only the largest amounts are given.", "doses": [{"dose": "Cu(dmap)2", "gases_given_off_less_taken_up": {"Cu(dmap)2(g)": -0.79, "Al(dmap)Cl2(g)": 0.23}, "left_after_its_purge": {"O*": 15, "Cu*": 6.5, "Al(dmap)*": 1.4}, "change_in_solids": {"Cu3Al(s)": 2.8, "Cu(s)": 1.5, "Cu9Al4(s)": -1.0, "CuAl(s)": -0.053}}, {"dose": "Al(CH3)2Cl", "gases_given_off_less_taken_up": {"Al(CH3)2Cl(g)": -61000, "Al(CH3)3(g)": 31000, "Al(CH3)Cl2(g)": 31000, "[Al(CH3)2Cl]2(g)": -230, "CH3(g)": 2.9, "AlCl3(g)": 1.4, "Al(dmap)Cl2(g)": 0.82}, "left_after_its_purge": {"O*": 15, "Cu*": 6.1, "Cl*": 0.54, "Al*": 0.16}, "change_in_solids": {"Cu3Al(s)": -2.8, "Cu(s)": -1.5, "Cu9Al4(s)": 1.1, "CuAl(s)": 0.062}}, {"dose": "H2", "gases_given_off_less_taken_up": {"AlCl(g)": 0.029, "AlCl3(g)": 0.012, "HCl(g)": 0.011, "H2(g)": -0.0062}, "left_after_its_purge": {"O*": 15, "Cu*": 6.2, "Cl*": 0.47, "Al*": 0.14}, "change_in_solids": {}}]}, "simulated_window_up_to_400_°C": {"rev-vdW-DF2": "none", "r²SCAN+rVV10": "none", "optB88-vdW": "none", "RPBE": "none", "agreement": "No functional has one.", "rev-vdW-DF2, if every adsorbate crowds every other": "none", "rev-vdW-DF2, if a metal atom can join or leave the film with one halogen, as at a kink": "none", "self-limited growth, without the window's other conditions": {"rev-vdW-DF2": "125 and 250 to 375 °C", "r²SCAN+rVV10": "125 °C", "optB88-vdW": "150 and 225 to 400 °C", "RPBE": "250 °C"}}}